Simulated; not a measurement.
{"formula": "PdO2", "space_group": "P-3m1", "property": "band gap under pressure", "method": {"name": "r²SCAN+rVV10, from cells of slightly less and more volume with the shape and atoms relaxed, at 0 K", "program": "dft", "known_error": "In our tests of r²SCAN on nine mostly stiff crystals without moments, the gap's dE/d ln V was on average 1.0 eV from the measured one and its dE/dP 7 meV per GPa, though a soft crystal's error per GPa can be many times that."}, "notes": ["Its molecules, chains or layers are only weakly bound to one another, so the modulus, and any slope per GPa, is rough.", "The remaining notes are on the crystal's structure and ground state.", "In our tests on compounds of Rh, Ir, Pd, Pt or Au with oxygen or a halogen, the gap in r²SCAN+rVV10 was typically 30 to 50% narrower than HSE06's, which may itself be too wide."], "caution": "The crystal's structure or ground state is in some doubt; see the notes after the results.", "structure": {"cell": {"a": 3.05, "c": 4.14}, "sites": [["Pd", "1a", 0, 0, 0], ["O", "2d", "1/3", "2/3", 0.2338]], "relaxed_in": "r²SCAN+rVV10", "starting_structure": "a calculated one from the Alexandria database"}, "values": {"gap_slope_with_pressure_meV_per_GPa": -23.2, "gap_slope_with_log_volume_eV": 1.16, "least_direct_gap_slope_with_log_volume_eV": 1.18, "hydrostatic_bulk_modulus_GPa": 50.1}, "ground_state": {"method": "r²SCAN+rVV10", "program": "dft", "energy_above_hull_meV_per_atom": 32, "band_gap_eV": 1.16, "magnetic_order": "none"}, "notes_on_the_results": {"notes": ["With 2% less and more volume (steps of 0.02 in ln V), and the shape and atoms relaxed, the pressure changes by +1.13 and −0.88 GPa, which is a bulk modulus of 50.1 GPa. Each 1% of volume changes a by 0.03% and c by 0.93%.", "The r²SCAN+rVV10 gap changes by −22 meV when squeezed and by +25 meV when stretched, so dE/d ln V is 1.16 eV and dE/dP is −23.2 meV per GPa.", "The least direct gap changes by −22 meV when squeezed and by +26 meV when stretched, so its dE/d ln V is 1.18 eV and its dE/dP is −23.5 meV per GPa.", "The remaining notes are on the crystal's structure and ground state.", "The crystal lies 32 meV per atom above another structure of this formula, one built by analogy with a form of PtO₂, in space group Pnnm."]}, "run_times": {"this_property": ["r²SCAN+rVV10 relaxation in a fixed cell, 5 runs (3 atoms, 1,152 k-points): from 7 s (1 step) to 11 s (3 steps) on 4 vCPUs (Intel Xeon), summing to 46 s.", "r²SCAN+rVV10 single point with band energies, 3 runs (3 atoms, 288 k-points, bands at 108 k-points): 4 to 7 s each on 4 vCPUs (Intel Xeon), summing to 18 s.", "Together these used 4.3 vCPU-minutes."]}}